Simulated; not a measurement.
{"formula": "MgZrO3", "space_group": "R3c", "property": "surface energy and band edges", "of": {"face": "(0 1 -1 2)", "terminations": ["O, with Mg at 0.35 Å beneath it as cut", "O, with Zr at 0.34 Å beneath it as cut"]}, "method": {"name": "r²SCAN on a slab", "program": "dft"}, "notes": ["The cut breaks 6.7 Mg–O (2.05 Å) and 6.7 Zr–O (2.04 Å) bonds per nm², for the two new faces together.", "The slab's two sides differ, so its energy and stress are their means, and any pair of numbers is in the order of the terminations.", "The slab is bare and stoichiometric. A learned potential (PET-OMat) chose its cut.", "The remaining notes are on the crystal's structure and ground state.", "The gap in r²SCAN is typically 20 to 30% too narrow, by our tests."], "caution": "Some of these results are doubtful; see the notes after them.", "structure": {"cell": {"a": 5.288, "c": 14.237}, "sites": [["Mg", "6a", 0, 0, 0], ["Zr", "6a", 0, 0, 0.2119], ["O", "18b", 0.0326, 0.3642, 0.2724]], "relaxed_in": "r²SCAN", "starting_structure": "a calculated one from the Alexandria database", "slab": {"atoms": 50, "thickness_A": 19.3, "surface_cell": {"a": 5.29, "b": 5.64, "gamma": 90.0}}}, "values": {"mean_surface_energy_J_per_m2": null, "ionisation_energy_eV": null, "electron_affinity_eV": null}, "ground_state": {"method": "r²SCAN", "program": "dft", "energy_above_hull_meV_per_atom": 48, "magnetic_order": "none"}, "notes_on_the_results": {"notes": ["As cut, the slab has an electric field inside, from a polar cut or from charge that passes between its sides, and it wasn't relaxed. Another termination of this face needn't have one. Such a field tilts a slab's levels, and makes its energy depend on its thickness. So its figures are unreliable, and none is given as a value.", "The remaining notes are on the crystal's structure and ground state.", "Learned potentials relaxed some other structures of this formula and put them higher, and DFT didn't calculate them, so one may still be lower."], "on_the_method": {"known_error": "None applies, since it gives no value."}}, "run_times": {"this_property": ["The learned potential PET-OMat, first guess at the structure, which DFT may not use (10 atoms): 12 s on 4 vCPUs (AMD EPYC).", "The learned potential PET-OMat, screening and relaxations of candidate slabs, 5 runs (at most 128 atoms): from 67 s (1 face) to 6.2 min (13 faces) on 16 vCPUs, summing to 13 min.", "r²SCAN relaxation in a fixed cell, 2 runs (9 k-points, cell with vacuum): 2.8 min (40 atoms, 6 steps) and 4.4 min (60 atoms, 7 steps) on 4 vCPUs.", "r²SCAN relaxation in a fixed cell (40 atoms, 9 k-points, cell with vacuum, 5 steps): 4 s on one H100 GPU.", "r²SCAN single point, 10 runs: from 6 s (10 atoms, 96 k-points) to 4.8 min (20 atoms, 1,008 k-points) on 4 vCPUs, summing to 17 min.", "r²SCAN single point, 2 runs (cell with vacuum): 23 s (50 atoms, 16 k-points) and 4.9 min (120 atoms, 42 k-points) on 16 vCPUs (AMD EPYC).", "r²SCAN single point with band energies (60 atoms, 12 k-points, bands at 29 k-points, cell with vacuum): 5 s on one H100 GPU.", "r²SCAN single point with band energies (10 atoms, 4×4×4 k-mesh, bands at 1 k-point): 4 s on 4 vCPUs (AMD EPYC).", "HSE06 single point with band energies (10 atoms, 4×4×4 k-mesh, bands at 5 k-points): 12 s on 16 vCPUs (AMD EPYC).", "r²SCAN single point, 5 runs: from 10 s (10 atoms, 96 k-points) to 22 s (40 atoms, 6 k-points, cell with vacuum) on 4 vCPUs (AMD EPYC), summing to 83 s.", "r²SCAN single point, 10 runs: from 24 s (50 atoms, 16 k-points, cell with vacuum) to 5.1 min (100 atoms, 60 k-points, cell with vacuum) on 16 vCPUs (AMD EPYC), summing to 13 min.", "HSE06 single point, 2 runs (40 atoms, 6 k-points, cell with vacuum): 49 to 65 s each on 16 vCPUs (AMD EPYC).", "r²SCAN relaxation in a fixed cell (60 atoms, 9 k-points, cell with vacuum, 5 steps): 25 s on 16 vCPUs (AMD EPYC).", "r²SCAN single point with band energies (60 atoms, 12 k-points, bands at 29 k-points, cell with vacuum): 58 s on 16 vCPUs (AMD EPYC).", "Together these used 11 vCPU-hours and 8 s of an H100.", "These runs were for 7 cuts of its faces together."]}}